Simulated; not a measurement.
{"formula": "Sr6N2Te3", "space_group": "I4/mmm", "property": "Raman spectrum", "method": {"name": "harmonic modes at Γ, from force constants by displacements in r²SCAN+rVV10, and Born charges and Raman tensors by perturbation theory in r²SCAN, with Placzek's formula for a powder's areas at 532 nm and 300 K, off resonance", "program": "The DFT code, with our own scripts for the modes, their symmetries and their areas", "known_error": "In our tests on 40 insulators, half of 110 measured Raman lines were met within 1.4%, and nine in ten within 7%; the line of largest area was the one that is measured strongest in 8 of 10 crystals (whose spectra we took from memory), and no efficiency was set against a measured one."}, "notes": ["Strongest means of largest area. Widths aren't calculated, and a narrow line may stand taller.", "Only a few kinds of bond are examined in naming a mode's motion, so it may also stretch others.", "The values leave out spin–orbit coupling.", "The remaining notes are on the crystal's structure and ground state.", "Without spin–orbit coupling, a narrow gap in r²SCAN+rVV10 of a compound of Sb, Te, Hg or Tl can be too wide as well as too narrow."], "caution": "Some of these results are doubtful; see the notes after them.", "structure": {"cell": {"a": 5.017, "c": 26.652}, "sites": [["Sr", "4e", 0, 0, 0.3079], ["Sr", "8g", 0, 0.5, 0.0852], ["N", "4e", 0, 0, 0.3957], ["Te", "2a", 0, 0, 0], ["Te", "4e", 0, 0, 0.179]], "relaxed_in": "r²SCAN+rVV10", "starting_structure": "a calculated one from the Alexandria database"}, "values": {"lines_allowed_by_symmetry": 10, "strongest_line_cm-1": 168, "strongest_line_percent_of_area": 32, "strongest_line_efficiency_1e-9_per_cm_per_sr": 890, "total_efficiency_1e-9_per_cm_per_sr": 2800, "lines": [{"frequency_cm-1": 38, "symmetry": "Eg", "area_percent_of_strongest": null, "kinetic_energy_and_motion": "Sr 55%, Te 42%"}, {"frequency_cm-1": 82, "symmetry": "A1g", "area_percent_of_strongest": 18, "kinetic_energy_and_motion": "Sr 60%, Te 36%"}, {"frequency_cm-1": 83, "symmetry": "Eg", "area_percent_of_strongest": 4, "kinetic_energy_and_motion": "Sr 59%, Te 41%"}, {"frequency_cm-1": 90, "symmetry": "Eg", "area_percent_of_strongest": 8, "kinetic_energy_and_motion": "Sr 83%, Te 17%"}, {"frequency_cm-1": 95, "symmetry": "B1g", "area_percent_of_strongest": "<1", "kinetic_energy_and_motion": "Sr 100%"}, {"frequency_cm-1": 101, "symmetry": "A1g", "area_percent_of_strongest": 40, "kinetic_energy_and_motion": "Te 63%, Sr 34%"}, {"frequency_cm-1": 153, "symmetry": "Eg", "area_percent_of_strongest": "<1", "kinetic_energy_and_motion": "Sr 98%"}, {"frequency_cm-1": 168, "symmetry": "A1g", "area_percent_of_strongest": 100, "kinetic_energy_and_motion": "Sr 99%"}, {"frequency_cm-1": 270, "symmetry": "Eg", "area_percent_of_strongest": 65, "kinetic_energy_and_motion": "N 94%; stretches Sr–N"}, {"frequency_cm-1": 470, "symmetry": "A1g", "area_percent_of_strongest": 73, "kinetic_energy_and_motion": "N 93%; stretches Sr–N"}], "optical_modes_by_where_symmetry_allows_them": {"Raman": "4A1g + B1g + 5Eg", "infrared": "4A2u + 5Eu", "neither Raman nor infrared": "B2u"}, "mean_electronic_permittivity": 5.79}, "ground_state": {"method": "r²SCAN+rVV10", "program": "dft", "energy_above_hull_meV_per_atom": 70, "magnetic_order": "none"}, "notes_on_the_results": {"notes": ["Its lines under 50 cm⁻¹ aren't counted among the strongest, in the shares or in the efficiencies. They lie close to the laser's own line, and their areas go nearly as the inverse square of an unsure frequency. As calculated, and in percent of the strongest line above 50 cm⁻¹, the area is 2 at 38 cm⁻¹.", "The line at 470 cm⁻¹ is 73% as strong as the strongest, so the calculation's error could make them change places.", "In the vibration at 168 cm⁻¹, with the largest move of an atom taken as 0.1 Å, the first-order changes of length include +0.02 to +0.08 Å for Sr–N (2.34 to 2.56 Å long, and changing most at 2.34) and −0.11 to +0.05 Å for Sr–Te (3.38 to 3.56 Å long, and changing most at 3.43).", "For the three strongest lines above 50 cm⁻¹, the sites with at least 15% of the kinetic energy are: Sr1 (54%) and Sr2 (45%) in the A1g line at 168 cm⁻¹; N (93%) in the A1g line at 470 cm⁻¹; N (94%) in the Eg line at 270 cm⁻¹. An element's sites are numbered in the structure's order.", "With a least direct gap of only 1.06 eV in r²SCAN+rVV10, the Raman strengths are rough, and in our test a gap of 1.2 eV gave ZnO the wrong strongest line. They grow fast as a gap narrows, so any error in the gap shows in them, and a laser of 2.33 eV that is near the real gap, or above it, gives other strengths, by resonance.", "A separate calculation of its harmonic spectrum, by frozen waves, found no imaginary mode at its own wavevectors.", "The remaining notes are on the crystal's structure and ground state.", "The crystal lies 70 meV per atom above another structure of this formula, one built by analogy with a form of Ca₆N₂Te₃, in space group R-3c."]}, "run_times": {"this_property": ["r²SCAN+rVV10 finite-difference Γ-point phonons with their ground state (11 atoms, 72 k-points): 50 s on 16 vCPUs (AMD EPYC).", "r²SCAN DFPT permittivity and Born charges with their ground state (11 atoms, 72 k-points, further k-points of its own for the field's response): 33 s on 16 vCPUs (AMD EPYC).", "r²SCAN DFPT Raman tensors and χ⁽²⁾ with their ground state (11 atoms, 25 k-points, 400-point k-mesh for the density and further k-points of its own for the field's response): 5.6 min on 16 vCPUs (Intel Xeon).", "Together these used 1.9 vCPU-hours."]}}